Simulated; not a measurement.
{"formula": "CsPb(BF4)3", "space_group": "Cm", "property": "spin–orbit splittings at the band edges", "method": {"name": "r²SCAN with spin–orbit coupling", "program": "dft", "known_error": "In our tests on 11 semiconductors with no atom heavier than tellurium, r²SCAN's split-off energies were typically 5% under the measured ones (in Carrier and Wei, arXiv:cond-mat/0403409), while its gaps are usually too narrow, and its spin splittings have had only one test against measurement (Sakano et al., arXiv:1205.3005)."}, "notes": ["The bands, and so the gap, were made self-consistent with spin–orbit coupling, with no atom moved.", "Coordinates of k are in the reciprocal axes of the conventional cell.", "The remaining notes are on the crystal's structure and ground state.", "Without spin–orbit coupling, the gap in r²SCAN of a halide of Tl or Pb is typically about 10% too narrow.", "With spin–orbit coupling a gap in r²SCAN is usually too narrow, so it needn't be nearer the real one than the gap without."], "caution": "The crystal's structure or ground state is in some doubt; see the notes after the results.", "structure": {"cell": {"a": 9.027, "b": 9.438, "c": 6.502, "beta": 76.68}, "sites": [["Cs", "2a", 0.048, 0, -0.2038], ["Pb", "2a", 0.5925, 0, 0.4254], ["B", "2a", 0.4499, 0, 0.9214], ["B", "4b", 0.3797, 0.2794, 0.4072], ["F", "2a", 0.3021, 0, 1.0329], ["F", "2a", 0.5542, 0, 0.053], ["F", "4b", -0.0196, 0.3799, 0.7869], ["F", "4b", 0.0363, 0.2114, 0.3947], ["F", "4b", 0.3396, 0.1361, 0.4268], ["F", "4b", 0.2981, 0.3534, 0.5854], ["F", "4b", 0.3433, 0.3396, 0.228]], "relaxed_in": "r²SCAN", "starting_structure": "a calculated one from the Materials Project"}, "values": {"r²SCAN_gap_without_the_coupling_eV": 7.57, "r²SCAN_gap_with_the_coupling_eV": 6.26, "valence_top_at": "near k = (0.79, 0.04, 0.44)", "conduction_bottom_at": "near k = (0.08, 1, 0.4)", "valence_spin_splitting_meV": 3, "valence_spin_splitting_coefficient_α_eV_Å": "under 0.05", "conduction_spin_splitting_meV": 47, "conduction_spin_splitting_coefficient_α_eV_Å": 0.21}, "ground_state": {"method": "r²SCAN", "program": "dft", "energy_above_hull_meV_per_atom": 11, "magnetic_order": "none"}, "notes_on_the_results": {"notes": ["Without the coupling, the conduction edge at the zone-boundary point k = (1, 0, 0.5) has three levels within 477 meV. With it, the second pair of levels there lies 1.88 eV higher than the first, and the third 2.16 eV higher. The closest fit to one threefold level has a split-off energy of 1.99 eV. That doesn't count as a value, since levels so far apart may be unrelated, and fit by chance.", "Without the coupling, the valence edge isn't a threefold level that lies clear of the other bands, so it gets no split-off energy.", "Spins at the valence edge: the band's two branches lie 3.4 meV apart. The edge lies 0.150 Å⁻¹ from the zone-boundary point k = (1, 0, 0.5), where time reversal makes them meet, and 3.0 meV higher than the band there. Near that point they have no splitting that is linear in k, or one with a coefficient under 0.05 eV Å. The fit gives about 0.019, which is too small to be resolved here.", "Spins at the conduction edge: the band's two branches lie 47 meV apart. The edge lies 0.131 Å⁻¹ from the zone-boundary point k = (1, 0, 0.5), where time reversal makes them meet, and 14 meV lower than the band there. Near that point they part by 2αk, with a linear coefficient α of 0.21 eV Å roughly along [1 0 −3], 0.12 along [0 1 0], and next to nothing at right angles to both. The spins mix Rashba's pattern with Dresselhaus's. Their component along any one axis makes up at most 66% of their squared length, with each direction of k weighted by its splitting squared. Rashba's pattern makes up 19% of the spins' squared length, with the same weights.", "The remaining notes are on the crystal's structure and ground state.", "The crystal's relaxation moved far from the starting structure."]}, "run_times": {"this_property": ["r²SCAN+SOC single point with band energies (17 atoms, 40 k-points, with a search for the band edges over many further k-points): 58 s on 16 vCPUs (Intel Xeon)."]}}